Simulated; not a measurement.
{"material": "amorphous Al₈₀Na₂₀ oxide", "family": "silicate glasses and oxynitrides", "design": {"base": "Al", "second": "Na", "second_percent": 20, "third": null, "third_percent": 0, "fourth": null, "fourth_percent": 0, "nitrogen": 0}, "nominal_atomic_percent": {"Al": 34.78, "Na": 8.7, "O": 56.52}, "method": "One cell of this glass, which learned potentials quenched from the melt and DFT then relaxed. One cell's values scatter about the glass's. Springs kept the hot anions from pairing. So fast a quench leaves more disorder than a real glass has, and the composition may really crystallise or unmix. VASP then calculated the cells in r²SCAN+rVV10 at one k-point, without spin. A cell counts as relaxed if no force is over 0.15 eV/Å. A learned potential proposes how the ions follow a strain or a field, and directions in which it slides are pinned. That can leave one cell's modulus a fifth too high. The moduli are Voigt's averages, an upper bound. Neighbours are counted within 1.32 times the cation's usual distance to its three nearest anions, and their means are over the cations. The mean bond length averages each kind of bond's median. The formation energy is from the elements' crystals and molecules, whose runs had their own cutoff and k-meshes, with no correction. The electrons' responses are plain r²SCAN's. The spectrum is of independent electrons on a finer mesh, with the empty bands raised by HSE06's shift. Tauc's line is fitted where α is 30,000 to 200,000 per cm, and no gap is given where it ends well below the cells' lowest transitions. The index is at 633 nm, from ε∞ in a finite field, with that spectrum's dispersion.", "check_against_measurements": {"summary": "Against measurements on dense films and bulk glasses of oxides and oxynitrides, this method's mean error, and its root-mean-square error in a change, were: density 1% low and 5% (45 cases); Young's modulus 18% low and 21% (29 cases); index 1% high and 3% (34 cases); dielectric constant κ 3% low and 37% (76 cases); Tauc gap 13% low and 23% (31 cases, and 1 with no value). Over amorphous materials of all sorts, they were 1% high and 2% for 50 bond lengths, and 1% high and 13% for 53 coordination numbers. No formation energy or thermal conductivity was compared.", "properties": {"density": {"bar": "met", "least_change_taken_as_resolved": "12%"}, "Young's modulus": {"bar": "missed, with an error in a change of 21% (23% among films), against a bar of 11% and 64% for predicting no change", "least_change_taken_as_resolved": "26%"}, "refractive index": {"bar": "missed, with an error in a change of 4.1% among films, against a bar of 3.5% and 19% for predicting no change", "least_change_taken_as_resolved": "7%"}, "dielectric constant κ": {"bar": "missed, with an error in a change of 37% (45% among films), against a bar of 15% and 90% for predicting no change", "least_change_taken_as_resolved": "57%"}, "Tauc gap": {"bar": "missed, with an error in a change of 23%, against a bar of 9% and 39% for predicting no change", "least_change_taken_as_resolved": "26%"}, "mean bond length": {"bar": "missed, with an error in a change of 2.7% among films, against a bar of 2% and 22% for predicting no change", "least_change_taken_as_resolved": "4%"}, "mean coordination number": {"bar": "missed, with an error in a change of 13% (15% among films), against a bar of 10% and 69% for predicting no change", "least_change_taken_as_resolved": "17%"}}}, "atoms_in_the_cell": {"Al": 35, "Na": 9, "O": 57}, "density_g_per_cm3": 2.804, "youngs_modulus_gpa": 110.864, "mean_coordination": 4.545, "mean_bond_length_angstrom": 1.941, "formation_energy_ev_per_atom": -3.053, "static_dielectric_constant": 8.252, "refractive_index": 1.604, "tauc_gap_ev": 5.252, "bulk_modulus_gpa": 79.142, "shear_modulus_gpa": 43.767, "electronic_dielectric_constant": 2.535, "hse06_gap_between_levels_at_gamma_ev": 5.14, "failures": [], "structure_from_the_learned_potential": {"cubic_cell_side_angstrom": 10.7, "positions_angstrom": {"Al": [[9.899, 1.516, 10.058], [1.43, 3.696, 9.473], [4.217, 7.476, 2.109], [4.698, 3.538, 10.096], [1.32, 8.781, 2.683], [0.268, 6.589, 4.147], [8.775, 9.689, 8.809], [8.497, 4.091, 6.492], [6.74, 0.076, 2.07], [0.809, 4.691, 6.807], [2.056, 5.981, 0.274], [6.312, 6.128, 7.484], [2.956, 7.133, 5.483], [9.108, 4.364, 3.384], [5.721, 7.096, 4.358], [6.905, 1.341, 9.753], [2.251, 7.642, 8.149], [3.615, 10.122, 6.4], [1.026, 3.411, 4.238], [4.847, 6.592, 9.968], [0.336, 8.697, 10.011], [1.271, 0.199, 4.814], [2.928, 2.175, 6.324], [9.993, 6.773, 1.512], [2.478, 3.143, 1.549], [3.324, 9.155, 0.224], [0.82, 0.467, 1.593], [10.284, 8.648, 6.634], [9.005, 2.019, 2.462], [5.656, 3.085, 7.291], [7.249, 7.419, 2.241], [4.402, 1.1, 1.156], [4.51, 10.075, 4.046], [8.193, 6.663, 5.493], [3.269, 4.933, 7.843]], "Na": [[9.629, 6.403, 8.876], [6.536, 1.444, 5.049], [6.859, 8.617, 10.355], [7.543, 4.45, 0.395], [4.311, 4.705, 3.167], [9.059, 9.473, 3.775], [6.434, 9.144, 7.198], [10.594, 1.402, 7.204], [2.143, 0.53, 9.3]], "O": [[8.029, 5.628, 7.314], [6.471, 7.062, 6.006], [7.251, 2.927, 6.655], [8.681, 9.004, 7.197], [4.693, 7.967, 0.37], [5.465, 5.043, 10.409], [2.314, 6.218, 6.911], [1.534, 1.927, 5.159], [2.265, 1.405, 1.469], [3.141, 6.174, 1.586], [4.259, 6.221, 4.851], [5.074, 4.817, 7.524], [8.312, 6.564, 1.168], [6.247, 1.072, 0.691], [10.112, 3.603, 6.757], [4.196, 2.889, 0.975], [3.126, 6.314, 9.335], [7.086, 9.11, 1.827], [10.275, 5.527, 2.79], [4.617, 2.416, 6.08], [1.616, 4.252, 0.446], [7.621, 7.458, 3.964], [2.228, 8.746, 9.6], [0.539, 6.915, 0.223], [2.335, 3.654, 3.158], [5.676, 2.472, 9.022], [1.755, 7.629, 4.252], [3.235, 8.452, 6.812], [0.194, 10.084, 5.867], [10.164, 0.007, 9.155], [10.135, 2.866, 3.63], [5.886, 7.243, 8.728], [2.329, 3.727, 6.84], [8.366, 2.276, 9.885], [7.978, 0.761, 3.1], [0.651, 2.213, 9.431], [2.919, 8.814, 1.938], [2.906, 10.283, 4.732], [8.395, 4.95, 4.88], [3.211, 3.661, 9.158], [10.077, 1.389, 1.172], [3.91, 0.017, 10.612], [0.78, 9.624, 0.811], [0.795, 5.03, 8.576], [7.226, 10.475, 9.051], [10.487, 7.917, 2.771], [9.26, 8.433, 9.939], [0.731, 10.451, 3.208], [9.909, 7.261, 5.505], [0.505, 8.039, 8.036], [5.227, 10.249, 5.668], [4.788, 8.439, 3.625], [0.772, 5.035, 5.021], [5.739, 6.505, 2.548], [8.116, 3.507, 2.26], [2.798, 0.682, 7.237], [5.051, 0.435, 2.759]]}}, "structure_relaxed_by_dft": {"cubic_cell_side_angstrom": 10.69, "positions_angstrom": {"Al": [[9.884, 1.519, 10.046], [1.427, 3.698, 9.467], [4.219, 7.468, 2.114], [4.697, 3.537, 10.091], [1.327, 8.775, 2.701], [0.271, 6.582, 4.143], [8.766, 9.678, 8.793], [8.494, 4.085, 6.485], [6.732, 0.077, 2.063], [0.807, 4.696, 6.807], [2.062, 5.974, 0.274], [6.311, 6.129, 7.481], [2.96, 7.118, 5.481], [9.09, 4.367, 3.373], [5.72, 7.086, 4.356], [6.892, 1.34, 9.736], [2.247, 7.628, 8.145], [3.608, 10.109, 6.395], [1.024, 3.414, 4.239], [4.846, 6.59, 9.962], [0.338, 8.682, 10.002], [1.263, 0.202, 4.808], [2.915, 2.177, 6.318], [9.99, 6.769, 1.506], [2.478, 3.146, 1.553], [3.312, 9.148, 0.23], [0.818, 0.467, 1.587], [10.273, 8.634, 6.625], [8.995, 2.017, 2.462], [5.654, 3.081, 7.281], [7.249, 7.411, 2.238], [4.386, 1.102, 1.159], [4.498, 10.067, 4.042], [8.187, 6.663, 5.495], [3.274, 4.927, 7.834]], "Na": [[9.605, 6.394, 8.879], [6.505, 1.453, 5.026], [6.862, 8.607, 10.346], [7.553, 4.438, 0.368], [4.33, 4.692, 3.159], [9.058, 9.467, 3.761], [6.426, 9.135, 7.198], [10.598, 1.404, 7.205], [2.125, 0.512, 9.285]], "O": [[8.027, 5.628, 7.304], [6.465, 7.062, 6.002], [7.246, 2.92, 6.642], [8.669, 8.968, 7.194], [4.687, 7.963, 0.376], [5.471, 5.041, 10.393], [2.313, 6.207, 6.908], [1.526, 1.926, 5.154], [2.268, 1.405, 1.48], [3.143, 6.164, 1.59], [4.261, 6.204, 4.846], [5.077, 4.816, 7.509], [8.309, 6.551, 1.165], [6.238, 1.07, 0.683], [10.111, 3.598, 6.745], [4.192, 2.892, 0.977], [3.129, 6.31, 9.329], [7.087, 9.101, 1.819], [10.27, 5.521, 2.785], [4.604, 2.42, 6.076], [1.611, 4.25, 0.452], [7.619, 7.45, 3.962], [2.228, 8.729, 9.59], [0.548, 6.913, 0.223], [2.34, 3.649, 3.165], [5.665, 2.471, 9.009], [1.757, 7.623, 4.254], [3.234, 8.437, 6.809], [0.184, 10.073, 5.859], [10.148, 0.016, 9.131], [10.125, 2.871, 3.624], [5.88, 7.248, 8.721], [2.317, 3.72, 6.853], [8.351, 2.282, 9.873], [7.967, 0.76, 3.103], [0.655, 2.21, 9.434], [2.917, 8.801, 1.944], [2.893, 10.269, 4.727], [8.386, 4.948, 4.875], [3.209, 3.673, 9.161], [10.062, 1.385, 1.17], [3.898, 0.019, 10.602], [0.789, 9.622, 0.795], [0.785, 5.034, 8.577], [7.216, 10.464, 9.034], [10.486, 7.911, 2.765], [9.253, 8.428, 9.931], [0.728, 10.442, 3.202], [9.904, 7.252, 5.495], [0.503, 8.03, 8.028], [5.218, 10.242, 5.663], [4.785, 8.43, 3.627], [0.778, 5.036, 5.019], [5.738, 6.499, 2.546], [8.103, 3.502, 2.252], [2.781, 0.68, 7.224], [5.041, 0.431, 2.753]]}}, "run_times": ["melt and quench on the learned potential PET-MAD-S 1.6 (with VASP's single points, to correct its pressure), 6 runs (97 to 101 atoms): 4,642 to 6,395 s each on 4 vCPUs (AMD EPYC, Intel Xeon).", "r²SCAN+rVV10 relaxation in VASP, 6 runs (97 to 101 atoms): 400 to 614 s each on 16 vCPUs (AMD EPYC).", "r²SCAN response to a field in VASP, 4 runs (97 to 101 atoms): 885 to 1,581 s each on 16 vCPUs (AMD EPYC).", "r²SCAN+rVV10 force constants in VASP, 4 runs (97 to 101 atoms): 695 to 1,132 s each on 16 vCPUs (AMD EPYC, Intel Xeon).", "r²SCAN+rVV10 elastic constants in VASP, 6 runs (97 to 101 atoms): 1,272 to 2,320 s each on 16 vCPUs (AMD EPYC, Intel Xeon).", "HSE06 levels in VASP, 4 runs (97 to 101 atoms): 90 to 165 s each on 16 vCPUs (AMD EPYC).", "r²SCAN optical spectrum in VASP, 4 runs (97 to 101 atoms): 432 to 588 s each on 16 vCPUs (AMD EPYC)."]}